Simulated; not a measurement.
{"reaction": "Ge(NHMe)4 → GeH(NHMe)3 + HN=CH2", "what": "β-Hydride elimination from NHMe in tetrakis(methylamino)germane, in the gas", "ligands": {"NHMe": "methylamido"}, "about": "Each species is calculated as one uncharged molecule in vacuum, in its lowest form found, whatever its form in a real solid, liquid or vapour. Molecules are chosen to fill series, and some have never been made.", "series": ["β-Hydride elimination from NHMe in M(NHMe)4, in the gas", "β-Hydride elimination from X in GeX4, in the gas", "β-Hydride elimination from NHMe in Ge(NHMe)Z3, in the gas"], "method": {"program": "The DFT code, in Gaussian basis sets, with all electrons and scalar relativity (X2C).", "structures": "Shapes, conformers and spins were searched with the learned potential OrbMol-v2. The lowest few of each spin were then relaxed in PBE0-D3(BJ), which also gave the harmonic vibrations. That used x2c-TZVPPall on C and H, and the energies' basis on other atoms.", "energies": "Single points on those structures, each with a search for lower electronic states, in x2c-TZVPPall (quadruple zeta from K on) with added diffuse functions, and with no counterpoise correction. Open shells are unrestricted, and so is a singlet where that lowers it. Each species has the spin that is lowest in ωB97M-V, which is the main method. ωB97M(2) is a double hybrid.", "CCSD(T)": "On restricted Hartree–Fock orbitals, in x2c-TZVPPall, plus MP2's change on going to x2c-QZVPPall with added diffuse functions. Hf to Hg instead have cc-pwCVTZ-PP and cc-pwCVQZ-PP, with core potentials. The valence is correlated, with any shells just under it, and the rest is frozen. It isn't extrapolated to a complete basis.", "thermal_terms": "An ideal gas at 1 bar, of rigid rotors with PBE0-D3(BJ)'s unscaled harmonic vibrations. The entropy of modes under about 100 cm⁻¹ is damped by Grimme's formula. Only one conformer counts, so entropies and free energies of floppy molecules are rough. All the methods share these terms, and the spin–orbit shift.", "charges_and_bond_orders": "Intrinsic charges and spin populations come from the DFT code's own form of intrinsic atomic orbitals, and bond orders are Wiberg–Mayer indices in similar orbitals.", "spin_orbit_coupling": "Only degenerate radicals' first-order lowering is counted, from their PBE0 orbitals, or for a free atom from the DFT code's built-in PBE atom."}, "check_against_measurements": "This kind of step is unchecked, as the check had no such case. On 16 measured enthalpies of reductive elimination (of H2, CH4, SiH4 or a halogen, mostly from groups 13 and 14), ωB97M-V is off by a mean of 11 kJ/mol (3.7%), and passes the marks that were set beforehand.", "check_of_the_search": "Of 139 random reactions that were searched again, with 2.5 times the effort and other random starts, 0 of 263 species and 2 of 32 saddles came out over 4 kJ/mol lower. The largest fall in a barrier was 41 kJ/mol (13%). The reaction enthalpies moved by a mean of 0.1 kJ/mol (0.04%). That leaves out 1 whose repeat hadn't ended.", "products_less_reactants": {"enthalpy_at_298_K_kJ_per_mol": {"ωB97M-V": 128.2, "PBE0-D3(BJ)": 138.3, "r²SCAN-D4": 132.2, "ωB97M(2)": 129.6, "CCSD(T)": 126.4}, "agreement": "The 5 values agree on its sign. They span 12 kJ/mol, or 9% of ωB97M-V's.", "its_parts_kJ_per_mol": {"ωB97M-V electronic energy": 144.7, "spin–orbit shift": 0.0, "PBE0-D3(BJ) zero-point energy": -18.1, "heating to 298 K": 1.6}, "PBE0-D3(BJ)_entropy_at_298_K_J_per_mol_K": 167, "ωB97M-V_Gibbs_energy_at_1_bar_kJ_per_mol": {"298 K": 79, "500 K": 44, "700 K": 10}, "D3(BJ)_dispersion's_part_of_PBE0's_value_kJ_per_mol": 12.1}, "barrier": {"path": "One step, in the reactant's spin, in which a hydrogen moves from the ligand's β carbon to the centre, through a four-membered ring. No other mechanism was searched, and one may be faster.", "search": "It's the lowest found in 40 tries with the learned potential OrbMol-v2, refined in PBE0-D3(BJ). Only the potential's own saddle, which lies close by, was followed downhill to both sides.", "check_against_measurements": "This reaction counts as unchecked, as the check had too few cases like it. A check on 9 measured activation energies (of β-hydride elimination from alkyls of B, Al and Ga, and of the decay of SiH4, Si2H6 and GeH4) missed its marks, as only 5 gave a saddle in PBE0. With ωB97M-V added for such saddles, 9 of the same cases give one, and ωB97M-V is off by a mean of 10 kJ/mol (6.3%), and most on Si2H6, whose saddle lies under its products. Its changes between like molecules are 83% off, and too few are clear for a verdict.", "from_the_separate_reactants_to_the_saddle_without_tunnelling": {"enthalpy_at_298_K_kJ_per_mol": {"ωB97M-V": 308.0, "PBE0-D3(BJ)": 299.5, "r²SCAN-D4": 284.6, "ωB97M(2)": 310.9, "CCSD(T)": 311.9}, "agreement": "The 5 values agree on its sign. They span 27 kJ/mol, or 9% of ωB97M-V's.", "its_parts_kJ_per_mol": {"ωB97M-V electronic energy": 326.3, "spin–orbit shift": 0.0, "PBE0-D3(BJ) zero-point energy": -17.1, "heating to 298 K": -1.3}, "PBE0-D3(BJ)_entropy_at_298_K_J_per_mol_K": -11, "ωB97M-V_Gibbs_energy_at_1_bar_kJ_per_mol": {"298 K": 311, "500 K": 313, "700 K": 315}, "D3(BJ)_dispersion's_part_of_PBE0's_value_kJ_per_mol": -1.9}, "saddle_in_PBE0-D3(BJ)": {"imaginary_wavenumber_cm⁻¹": 626, "breaking": [{"bond": "C–H", "length_Å": 1.896, "order": 0.19}, {"bond": "Ge–N", "length_Å": 2.111, "order": 0.38}], "forming": [{"bond": "Ge–H", "length_Å": 1.758, "order": 0.47}], "moving_hydrogen's_intrinsic_charge_e": -0.26, "centre's_intrinsic_charge_e": 1.22, "atoms_Å": "Ge 0.000 0.000 0.000; C -1.754 2.261 -0.342; N -1.594 0.835 -0.514; H -1.442 2.539 0.667; H -2.805 2.552 -0.446; H -1.178 2.885 -1.044; H -1.879 0.540 -1.438; C 2.641 1.008 -0.789; N 1.208 1.037 -0.882; H 3.116 0.892 -1.770; H 3.058 1.907 -0.318; H 2.938 0.148 -0.183; H 0.819 1.860 -1.311; C -0.006 -2.901 0.091; N -0.658 -1.680 -0.306; H -0.399 -3.743 -0.485; H -0.114 -3.145 1.158; H 1.063 -2.830 -0.113; H -1.660 -1.689 -0.176; C 0.881 0.224 2.375; N -0.325 0.554 2.010; H 1.100 -0.454 3.201; H 1.711 0.821 2.015; H 1.357 -0.755 0.824; H -1.059 0.011 2.448"}}, "rates": {"method": "Transition-state theory for this one path, with no tunnelling or recrossing. It's capped where the step or its reverse would outrun the collisions of hard spheres 5 Å across. It's the forward rate alone, in the high-pressure limit, so a small molecule at a reactor's pressure can be far slower, and a surface far faster. The rates aren't checked against measurements, and an error of 10 kJ/mol changes one 8-fold at 300 °C. The methods share their entropies, whose error can be tenfold too, and isn't in the spread.", "200 °C": {"log10_of_the_rate_per_s": {"ωB97M-V": -21.5, "PBE0-D3(BJ)": -20.6, "r²SCAN-D4": -19.0, "ωB97M(2)": -21.9, "CCSD(T)": -22.0}, "spread_across_methods_in_powers_of_ten": 3.0, "in_ωB97M-V": {"set_by": "the saddle", "ΔH_kJ_per_mol": 308, "log10_of_the_prefactor_of_exp(−ΔH/RT)_per_s": 12.4}}, "300 °C": {"log10_of_the_rate_per_s": {"ωB97M-V": -15.5, "PBE0-D3(BJ)": -14.7, "r²SCAN-D4": -13.4, "ωB97M(2)": -15.8, "CCSD(T)": -15.9}, "spread_across_methods_in_powers_of_ten": 2.5, "in_ωB97M-V": {"set_by": "the saddle", "ΔH_kJ_per_mol": 308, "log10_of_the_prefactor_of_exp(−ΔH/RT)_per_s": 12.5}}, "400 °C": {"log10_of_the_rate_per_s": {"ωB97M-V": -11.3, "PBE0-D3(BJ)": -10.6, "r²SCAN-D4": -9.4, "ωB97M(2)": -11.5, "CCSD(T)": -11.6}, "spread_across_methods_in_powers_of_ten": 2.1, "in_ωB97M-V": {"set_by": "the saddle", "ΔH_kJ_per_mol": 308, "log10_of_the_prefactor_of_exp(−ΔH/RT)_per_s": 12.6}}}, "species": [{"species": "Ge(NHMe)4", "name": "tetrakis(methylamino)germane", "formula": "C4H16GeN4", "spin": "singlet", "starts_relaxed": {"by the learned potential": 32, "by DFT, until clearly higher": 3}, "in_PBE0-D3(BJ)": {"bonds_to_the_centre": [{"ligand": "NHMe", "count": 4, "distances_Å": {"Ge–N": 1.825}, "bond_order": 0.85, "relaxed_force_constant_N_per_m": 327, "ligand's_intrinsic_charge_e": -0.34}], "angles_degrees": {"N–Ge–N": [103, 104, 122, 123]}, "centre's_charge_e": {"intrinsic": 1.34, "Bader": 2.2}, "dipole_moment_D": 0.22, "highest_filled_level_eV": -6.16, "orbital_gap_eV": 5.9, "zero_point_energy_kJ_per_mol": 572.9, "entropy_at_298_K_J_per_mol_K": 502, "strongest_harmonic_infrared_bands_[cm⁻¹,km/mol]": [[552, 165], [1120, 165], [1136, 167], [2994, 388], [3058, 178]], "atoms_Å": "Ge 0.000 0.000 0.000; C -1.601 2.353 -0.048; N -1.562 0.915 -0.233; H -1.042 2.619 0.851; H -2.629 2.695 0.097; H -1.172 2.926 -0.881; H -2.055 0.623 -1.064; C 1.524 0.257 -2.395; N 1.502 0.394 -0.954; H 1.080 1.104 -2.934; H 2.549 0.130 -2.757; H 0.966 -0.637 -2.680; H 1.979 1.220 -0.627; C 0.539 -2.754 -0.521; N -0.441 -1.687 -0.537; H 0.262 -3.546 -1.223; H 0.685 -3.216 0.464; H 1.506 -2.361 -0.840; H -1.347 -1.984 -0.207; C 1.671 -0.203 2.312; N 0.489 0.387 1.714; H 1.522 -1.225 2.685; H 2.028 0.408 3.146; H 2.471 -0.241 1.571; H -0.298 0.406 2.346"}}, {"species": "GeH(NHMe)3", "name": "tris(methylamino)germane", "formula": "C3H13GeN3", "spin": "singlet", "starts_relaxed": {"by the learned potential": 32, "by DFT, until clearly higher": 3}, "in_PBE0-D3(BJ)": {"bonds_to_the_centre": [{"ligand": "H", "count": 1, "distances_Å": {"Ge–H": 1.536}, "bond_order": 0.87, "relaxed_force_constant_N_per_m": 258, "ligand's_intrinsic_charge_e": -0.14}, {"ligand": "NHMe", "count": 2, "distances_Å": {"Ge–N": 1.829}, "bond_order": 0.86, "relaxed_force_constant_N_per_m": 321, "ligand's_intrinsic_charge_e": -0.34}, {"ligand": "NHMe", "count": 1, "distances_Å": {"Ge–N": 1.818}, "bond_order": 0.88, "relaxed_force_constant_N_per_m": 341, "ligand's_intrinsic_charge_e": -0.32}], "angles_degrees": {"H–Ge–N": [105, 107, 120], "N–Ge–N": [102, 104, 120]}, "centre's_charge_e": {"intrinsic": 1.14, "Bader": 2.01}, "dipole_moment_D": 0.72, "highest_filled_level_eV": -6.24, "orbital_gap_eV": 6.04, "zero_point_energy_kJ_per_mol": 449.7, "entropy_at_298_K_J_per_mol_K": 442, "strongest_harmonic_infrared_bands_[cm⁻¹,km/mol]": [[540, 141], [649, 127], [1124, 184], [2109, 155], [2989, 290]], "atoms_Å": "Ge 0.000 0.000 0.000; H 0.573 1.146 -0.847; C -1.970 1.787 0.995; N -0.998 0.766 1.327; H -2.276 2.334 1.890; H -1.516 2.515 0.319; H -2.879 1.409 0.506; H -1.356 0.093 1.989; C 2.084 -1.921 0.261; N 1.125 -1.075 0.941; H 1.610 -2.370 -0.613; H 2.406 -2.737 0.914; H 2.983 -1.394 -0.086; H 1.504 -0.627 1.760; C -1.616 -2.229 -0.718; N -0.799 -1.130 -1.194; H -1.113 -2.712 0.122; H -1.739 -2.984 -1.498; H -2.617 -1.932 -0.376; H -1.183 -0.676 -2.007"}}, {"species": "HN=CH2", "name": "methanimine", "formula": "CH3N", "smiles": "C=N", "spin": "singlet"}], "run_times": ["search over shapes, conformers and spins, with the learned potential OrbMol-v2, 3 runs (5 to 25 atoms): 16 to 371 s each on 4 vCPUs (AMD EPYC).", "PBE0-D3(BJ) relaxations and vibrations, in the DFT code, 2 runs (20 to 25 atoms): 353 to 665 s each on 8 vCPUs (AMD EPYC).", "single points in four functionals, with PBE0's charges and bond orders, in the DFT code, 3 runs (20 to 25 atoms): 139 to 175 s each on 8 vCPUs (AMD EPYC).", "PBE0-D3(BJ) relaxations and vibrations, in the DFT code (5 atoms): 31 s on 4 vCPUs (AMD EPYC).", "single points in four functionals, with PBE0's charges and bond orders, in the DFT code (5 atoms): 21 s on 4 vCPUs (AMD EPYC).", "CCSD(T) in a triple-zeta basis, and MP2 in a quadruple-zeta one, in the DFT code (25 atoms): 33 s on one H100.", "CCSD(T) in a triple-zeta basis, and MP2 in a quadruple-zeta one, in the DFT code (20 atoms): 402 s on 16 vCPUs (AMD EPYC).", "CCSD(T) in a triple-zeta basis, and MP2 in a quadruple-zeta one, in the DFT code (5 atoms): 10 s on 4 vCPUs (AMD EPYC).", "search for the saddle point, with the learned potential OrbMol-v2 (25 atoms): 1,007 s on 4 vCPUs (AMD EPYC).", "PBE0-D3(BJ) saddle search and vibrations, in the DFT code (25 atoms): 427 s on 8 vCPUs (Intel Xeon).", "CCSD(T) in a triple-zeta basis, and MP2 in a quadruple-zeta one, in the DFT code (25 atoms): 23 s on one H200."]}